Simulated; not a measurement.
{"material": "TiTe on Si(111)", "family": "metallic compounds on silicon and germanium", "design": {"semiconductor": "Si", "face": "(111)", "contact": "TiTe"}, "name": "TiTe on Si(111)", "semiconductor": "Si", "semiconductor_face": "(111)", "contact": "TiTe", "contact_structure": "relaxed from COD 1539681", "contact_space_group": "P6_3/mmc", "spin": "none, so any magnetic order is left out", "terminating_element": null, "segregated_element": null, "method": "Periodic cells of alternating semiconductor and contact, each with two interfaces and its own orientation of the contact, which takes the strain. The learned potential PET-MAD chose each cell's endings and arrangement. Our DFT code then relaxed all but the semiconductor's middle in r²SCAN (PAW, 480 eV). A barrier joins r²SCAN's Fermi level to the bulk's HSE06 band edges through the electrostatic potential in that middle, with spin–orbit coupling in the valence edge. It and the interface energy are means of the cell's two interfaces. The interface energy is against the bulk semiconductor and the strained contact, whose strain energy is the learned potential's, at the chemical potentials given, which are in the middle of any range that is left free, and against the pure element for any added atoms. That with no reservoir has each cell at the potentials that favour it least, of those that the two crystals allow. A relaxation has settled once its forces are under 0.12 eV/Å and the next step promises under 0.03 eV, or once they are under 0.35 eV/Å and two steps have gained under 0.03 eV.", "check_against_measurements": {"summary": "This method failed its comparison with measurements on such contacts. Against published barriers of 12 compound contacts on Si and Ge, half of them sputtered nitrides and most with one reading, it was 0.30 eV off (root mean square). The difference between two contacts was 0.36 eV off, which is worse than the 0.26 eV of predicting none, and had the right sign in only 7 of 18 pairs that differ by 0.2 eV or more. Three of the nitrides, including the worst miss, had an amorphous layer at the interface, which the calculation lacks, but it fails without them too. SiGe and interface energies are unchecked. So these values are this method's, and aren't known to be a real contact's.", "properties": {}}, "notes": ["every interface is clean and at 0 K; the search lets the outer 3 to 4 Å of each crystal mix, which for a reactive metal can take up most or all of the contact, as that may be only 11 Å thick", "the search is short and can miss the lowest arrangement, and the barriers have no image lowering or band bending", "the k-mesh is shifted to leave out the zone's centre, so states at a band's very edge aren't sampled; a negative barrier means that the Fermi level lies in the band, and its size is rough", "VASP supplied the band edges' small steps from the k-mesh to the true extrema, and the spin–orbit shift"], "electron_barrier_eV": 0.28, "hole_barrier_eV": 0.84, "hse06_band_gap_eV": 1.12, "interface_energy_J_per_m2": 0.46, "interface_energy_with_no_reservoir_J_per_m2": 0.62, "values_are": "means over the cells", "cells_without_a_result": 0, "barrier_standard_error_eV": 0.1, "barrier_standard_error_is": "from the 0.14 eV by which such a contact's cells usually scatter", "chemical_potentials_against_the_elements_eV": {"Si": 0.0, "Ti": -0.69, "Te": -0.69}, "cells": [{"contact_face": "(0001)", "contact_strains_percent": [3.8, 3.8], "area_angstrom2": 38.4, "formula": "Si48Te12Ti13", "electron_barrier_eV": 0.21, "hole_barrier_eV": 0.91, "interface_energy_J_per_m2": 0.35, "k_mesh": [6, 6, 1], "largest_force_eV_per_angstrom": 0.115, "relaxation_settled": true, "thickest_mixed_layer_angstrom": 0.0, "contact_atoms": 25, "contact_atoms_over_3.6_angstrom_from_the_semiconductors": 21, "structure_from_the_learned_potential": {"lattice_angstrom": [[0.0, 6.662, 0.0], [-5.77, -3.331, 0.0], [1.902, 3.326, 39.621]], "species": ["Te", "Te", "Te", "Ti", "Ti", "Si", "Si", "Si", "Si", "Si", "Si", "Si", "Si", "Si", "Si", "Si", "Si", "Si", "Si", "Si", "Si", "Si", "Si", "Si", "Si", "Si", "Si", "Si", "Si", "Si", "Si", "Si", "Si", "Si", "Si", "Si", "Si", "Si", "Si", "Si", "Si", "Si", "Si", "Si", "Si", "Si", "Si", "Si", "Si", "Si", "Si", "Si", "Si", "Ti", "Ti", "Te", "Te", "Te", "Ti", "Ti", "Ti", "Te", "Te", "Te", "Ti", "Ti", "Ti", "Te", "Te", "Te", "Ti", "Ti", "Ti"], "cartesian_positions_angstrom": [[-5.671, 1.065, -14.659], [-2.003, 1.061, -14.66], [-3.842, -2.114, -14.657], [-1.916, 3.335, -13.041], [-5.765, 3.335, -13.036], [-1.916, 5.554, -11.525], [-3.838, 2.225, -11.525], [-5.763, -1.107, -11.522], [-3.839, 0.005, -10.7], [-1.914, 3.336, -10.528], [-5.761, 3.333, -10.527], [-3.841, 0.002, -8.318], [-1.918, 3.333, -8.205], [-5.765, 3.333, -8.205], [-5.744, 1.1, -7.465], [-3.842, -2.196, -7.465], [-1.939, 1.1, -7.466], [-1.923, 1.11, -5.104], [-3.846, -2.221, -5.104], [0.0, 4.442, -5.104], [0.0, 2.221, -4.318], [-1.923, -1.11, -4.318], [-3.846, 2.221, -4.318], [0.0, 2.221, -1.963], [-1.923, -1.11, -1.963], [-3.846, 2.221, -1.963], [-3.846, 0.0, -1.178], [0.0, 6.662, -1.178], [-1.923, 3.331, -1.178], [-3.846, 0.0, 1.178], [0.0, 6.662, 1.178], [-1.923, 3.331, 1.178], [-1.923, 1.11, 1.963], [-3.846, -2.221, 1.963], [0.0, 4.442, 1.963], [-1.923, 1.11, 4.318], [-3.846, -2.221, 4.318], [0.0, 4.442, 4.318], [0.0, 2.221, 5.104], [-1.923, -1.11, 5.104], [-3.846, 2.221, 5.104], [-3.871, 2.23, 7.464], [-5.774, -1.136, 7.464], [-1.907, 5.561, 7.465], [-3.851, -0.002, 8.199], [-1.928, 3.328, 8.2], [-5.774, 3.329, 8.314], [-3.861, -0.004, 10.523], [-1.939, 3.326, 10.525], [-0.014, -0.004, 10.694], [-0.015, 4.434, 11.514], [-3.86, -2.225, 11.516], [-1.94, 1.107, 11.516], [-3.858, -0.01, 13.035], [-1.935, 3.329, 13.041], [-3.949, 2.265, 14.653], [-1.843, 5.604, 14.652], [-0.01, 2.113, 14.655], [-1.934, 3.331, 16.292], [-3.856, -0.005, 16.303], [-0.009, 6.659, 16.417], [-1.957, 1.128, 18.082], [-3.829, 4.446, 18.082], [-0.018, 4.408, 18.082], [-1.935, 3.329, 19.851], [-3.856, -0.003, 19.807], [-0.011, 6.66, 19.761], [0.008, 2.198, 21.529], [-1.928, 5.577, 21.529], [-3.887, 2.21, 21.53], [-1.933, 3.329, 23.199], [-3.858, -0.0, 23.308], [-0.014, 6.663, 23.317]]}, "structure_relaxed_in_r2scan": {"lattice_angstrom": [[0.0, 6.662, 0.0], [-5.77, -3.331, 0.0], [1.906, 3.326, 39.523]], "species": ["Te", "Te", "Te", "Ti", "Ti", "Si", "Si", "Si", "Si", "Si", "Si", "Si", "Si", "Si", "Si", "Si", "Si", "Si", "Si", "Si", "Si", "Si", "Si", "Si", "Si", "Si", "Si", "Si", "Si", "Si", "Si", "Si", "Si", "Si", "Si", "Si", "Si", "Si", "Si", "Si", "Si", "Si", "Si", "Si", "Si", "Si", "Si", "Si", "Si", "Si", "Si", "Si", "Si", "Ti", "Ti", "Te", "Te", "Te", "Ti", "Ti", "Ti", "Te", "Te", "Te", "Ti", "Ti", "Ti", "Te", "Te", "Te", "Ti", "Ti", "Ti"], "cartesian_positions_angstrom": [[-5.67, 1.053, -14.601], [-2.02, 1.066, -14.642], [-3.836, -2.11, -14.644], [-1.935, 3.322, -13.05], [-5.768, 3.358, -13.068], [-1.904, 5.549, -11.517], [-3.828, 2.247, -11.506], [-5.777, -1.135, -11.504], [-3.835, -0.002, -10.711], [-1.906, 3.332, -10.52], [-5.756, 3.323, -10.522], [-3.846, 0.001, -8.328], [-1.921, 3.338, -8.197], [-5.773, 3.332, -8.197], [-5.74, 1.098, -7.463], [-3.843, -2.196, -7.465], [-1.943, 1.099, -7.465], [-1.923, 1.11, -5.104], [-3.846, -2.221, -5.104], [0.0, 4.442, -5.104], [0.0, 2.221, -4.318], [-1.923, -1.11, -4.318], [-3.846, 2.221, -4.318], [0.0, 2.221, -1.963], [-1.923, -1.11, -1.963], [-3.846, 2.221, -1.963], [-3.846, 0.0, -1.178], [0.0, 6.662, -1.178], [-1.923, 3.331, -1.178], [-3.846, 0.0, 1.178], [0.0, 6.662, 1.178], [-1.923, 3.331, 1.178], [-1.923, 1.11, 1.963], [-3.846, -2.221, 1.963], [0.0, 4.442, 1.963], [-1.923, 1.11, 4.318], [-3.846, -2.221, 4.318], [0.0, 4.442, 4.318], [0.0, 2.221, 5.104], [-1.923, -1.11, 5.104], [-3.846, 2.221, 5.104], [-3.877, 2.232, 7.464], [-5.775, -1.136, 7.467], [-1.906, 5.563, 7.466], [-3.845, -0.003, 8.2], [-1.928, 3.324, 8.199], [-5.772, 3.329, 8.328], [-3.864, 0.007, 10.526], [-1.946, 3.329, 10.524], [-0.015, -0.001, 10.712], [-0.022, 4.413, 11.51], [-3.845, -2.199, 11.511], [-1.945, 1.112, 11.523], [-3.853, -0.032, 13.073], [-1.914, 3.34, 13.055], [-3.944, 2.271, 14.624], [-1.835, 5.592, 14.663], [-0.014, 2.115, 14.667], [-1.96, 3.32, 16.284], [-3.852, 0.017, 16.258], [0.017, 6.642, 16.375], [-1.941, 1.11, 18.063], [-3.846, 4.454, 18.069], [-0.018, 4.421, 18.064], [-1.924, 3.31, 19.779], [-3.857, -0.003, 19.777], [-0.021, 6.676, 19.78], [-0.002, 2.214, 21.494], [-1.928, 5.568, 21.492], [-3.87, 2.2, 21.487], [-1.962, 3.344, 23.172], [-3.86, -0.026, 23.301], [0.015, 6.667, 23.274]]}}, {"contact_face": "(0001)", "contact_strains_percent": [3.8, 3.8], "area_angstrom2": 89.7, "formula": "Si112Te28Ti25", "electron_barrier_eV": 0.34, "hole_barrier_eV": 0.78, "interface_energy_J_per_m2": 0.56, "rough_electron_barriers_at_the_semiconductors_upper_and_lower_faces_from_the_field_in_its_middle_eV": [0.43, 0.25], "k_mesh": [4, 4, 1], "largest_force_eV_per_angstrom": 0.111, "relaxation_settled": true, "thickest_mixed_layer_angstrom": 0.0, "contact_atoms": 53, "contact_atoms_over_3.6_angstrom_from_the_semiconductors": 36, "structure_from_the_learned_potential": {"lattice_angstrom": [[-1.923, 9.993, 0.0], [-7.693, -6.662, 0.0], [1.32, -1.422, 38.855]], "species": ["Te", "Te", "Te", "Te", "Te", "Te", "Te", "Ti", "Ti", "Ti", "Si", "Si", "Si", "Si", "Si", "Si", "Si", "Si", "Si", "Si", "Si", "Si", "Si", "Si", "Si", "Si", "Si", "Si", "Si", "Si", "Si", "Si", "Si", "Si", "Si", "Si", "Si", "Si", "Si", "Si", "Si", "Si", "Si", "Si", "Si", "Si", "Si", "Si", "Si", "Si", "Si", "Si", "Si", "Si", "Si", "Si", "Si", "Si", "Si", "Si", "Si", "Si", "Si", "Si", "Si", "Si", "Si", "Si", "Si", "Si", "Si", "Si", "Si", "Si", "Si", "Si", "Si", "Si", "Si", "Si", "Si", "Si", "Si", "Si", "Si", "Si", "Si", "Si", "Si", "Si", "Si", "Si", "Si", "Si", "Si", "Si", "Si", "Si", "Si", "Si", "Si", "Si", "Si", "Si", "Si", "Si", "Si", "Si", "Si", "Si", "Si", "Si", "Si", "Si", "Si", "Si", "Si", "Si", "Si", "Si", "Si", "Si", "Ti", "Te", "Te", "Te", "Te", "Te", "Te", "Te", "Ti", "Ti", "Ti", "Ti", "Ti", "Ti", "Ti", "Te", "Te", "Te", "Te", "Te", "Te", "Te", "Ti", "Ti", "Ti", "Ti", "Ti", "Ti", "Ti", "Te", "Te", "Te", "Te", "Te", "Te", "Te", "Ti", "Ti", "Ti", "Ti", "Ti", "Ti", "Ti"], "cartesian_positions_angstrom": [[-2.701, 8.584, -14.662], [-3.464, 4.582, -14.476], [-3.844, 0.826, -14.688], [-8.22, -4.242, -14.639], [-7.568, -0.423, -14.724], [-4.599, -2.885, -14.275], [-6.851, 3.441, -14.285], [-4.087, 6.793, -13.134], [-5.878, 1.175, -12.721], [-7.47, -2.283, -12.622], [-1.925, 5.633, -11.604], [-5.669, 5.53, -11.442], [-1.994, -1.191, -11.483], [-3.877, 2.242, -11.492], [-7.718, 2.195, -11.399], [-7.626, -4.433, -11.379], [-5.711, -1.09, -11.298], [-1.982, 9.956, -10.721], [-1.933, 3.4, -10.723], [-5.764, 3.319, -10.57], [-5.661, -3.356, -10.568], [-3.797, 0.044, -10.587], [-7.71, -0.018, -10.556], [-3.806, 6.641, -10.473], [-1.926, 10.001, -8.32], [-1.919, 3.34, -8.32], [-5.779, 3.321, -8.224], [-5.766, -3.316, -8.224], [-3.846, 0.015, -8.231], [-7.688, -0.014, -8.207], [-3.817, 6.648, -8.159], [-1.91, 1.126, -7.488], [-7.705, 4.442, -7.473], [-7.704, -2.233, -7.464], [-3.837, 4.411, -7.458], [-3.838, -2.21, -7.458], [-5.77, 1.106, -7.453], [-1.901, 7.799, -7.458], [-7.693, -2.221, -5.104], [-1.923, 7.773, -5.104], [-5.77, 1.11, -5.104], [-7.693, 4.442, -5.104], [-1.923, 1.11, -5.104], [-3.846, 4.442, -5.104], [-3.846, -2.221, -5.104], [-5.77, -1.11, -4.318], [-7.693, 2.221, -4.318], [-3.846, 2.221, -4.318], [-5.77, 5.552, -4.318], [-7.693, -4.442, -4.318], [-1.923, 5.552, -4.318], [-1.923, -1.11, -4.318], [-5.77, -1.11, -1.963], [-7.693, 2.221, -1.963], [-3.846, 2.221, -1.963], [-5.77, 5.552, -1.963], [-7.693, -4.442, -1.963], [-1.923, 5.552, -1.963], [-1.923, -1.11, -1.963], [-3.846, 0.0, -1.178], [-5.77, 3.331, -1.178], [-1.923, 3.331, -1.178], [-3.846, 6.662, -1.178], [-5.77, -3.331, -1.178], [-7.693, 0.0, -1.178], [-1.923, 9.993, -1.178], [-3.846, 0.0, 1.178], [-5.77, 3.331, 1.178], [-1.923, 3.331, 1.178], [-3.846, 6.662, 1.178], [-5.77, -3.331, 1.178], [-7.693, 0.0, 1.178], [-1.923, 9.993, 1.178], [-1.923, 1.11, 1.963], [-3.846, 4.442, 1.963], [-7.693, -2.221, 1.963], [-1.923, 7.773, 1.963], [-3.846, -2.221, 1.963], [-5.77, 1.11, 1.963], [-7.693, 4.442, 1.963], [-1.923, 1.11, 4.318], [-3.846, 4.442, 4.318], [-7.693, -2.221, 4.318], [-1.923, 7.773, 4.318], [-3.846, -2.221, 4.318], [-5.77, 1.11, 4.318], [-7.693, 4.442, 4.318], [-7.693, -4.442, 5.104], [-1.923, 5.552, 5.104], [-5.77, -1.11, 5.104], [-7.693, 2.221, 5.104], [-1.923, -1.11, 5.104], [-3.846, 2.221, 5.104], [-5.77, 5.552, 5.104], [-5.773, -1.119, 7.461], [-1.939, -1.114, 7.458], [-5.769, 5.55, 7.463], [-7.686, 2.214, 7.462], [-3.849, 2.209, 7.468], [-7.699, -4.433, 7.463], [-1.938, 5.555, 7.472], [-7.694, -0.008, 8.233], [-5.767, 3.331, 8.238], [-1.927, 9.988, 8.188], [-3.862, 6.67, 8.274], [-5.766, -3.337, 8.255], [-3.859, -0.013, 8.268], [-1.936, 3.332, 8.254], [-7.657, -0.016, 10.593], [-5.767, 3.364, 10.6], [-0.037, -0.018, 10.523], [-3.877, 6.647, 10.658], [-5.794, -3.326, 10.63], [-3.834, 0.006, 10.647], [-1.945, 3.321, 10.62], [-1.918, 7.736, 11.33], [-5.739, 1.147, 11.411], [-7.754, 4.435, 11.341], [-3.879, -2.216, 11.454], [-7.716, -2.259, 11.43], [-1.93, 1.114, 11.457], [-3.823, 4.457, 11.487], [-7.721, 2.215, 12.514], [-7.666, -3.555, 13.95], [-3.346, 1.642, 14.019], [-3.0, 5.368, 14.12], [-4.055, -2.239, 14.109], [-7.105, 0.172, 14.438], [-6.374, 3.908, 14.389], [-2.404, 9.374, 14.059], [-5.727, -4.033, 15.719], [-3.651, 7.61, 15.679], [-4.567, -0.009, 15.693], [-1.242, 1.4, 15.884], [-3.98, 3.52, 15.926], [-8.116, 2.371, 15.861], [-8.611, -1.81, 15.832], [-6.19, -1.84, 17.34], [-2.611, -0.456, 17.52], [-5.676, 1.862, 17.501], [-8.694, 4.335, 17.71], [-2.012, 3.294, 17.82], [-5.175, 5.823, 17.297], [-9.31, 0.454, 17.531], [-4.896, -0.351, 19.237], [-1.261, 0.976, 19.417], [-4.513, 3.842, 19.043], [-5.213, -3.682, 19.204], [-8.12, -1.386, 19.242], [-3.891, 7.504, 19.234], [-7.884, 2.063, 19.27], [-6.964, 0.173, 21.102], [-3.581, 1.688, 20.762], [-6.5, 4.024, 20.842], [-7.53, -3.634, 20.889], [-2.945, 5.344, 20.76], [-3.973, -2.172, 21.108], [-2.337, 9.047, 21.136], [-4.718, 0.183, 22.746], [-1.46, 1.406, 22.508], [-4.299, 3.741, 22.692], [-5.222, -4.106, 22.733], [-8.73, -1.733, 22.645], [-3.732, 7.041, 22.755], [-7.518, 2.377, 22.767]]}, "structure_relaxed_in_r2scan": {"lattice_angstrom": [[-1.923, 9.993, 0.0], [-7.693, -6.662, 0.0], [1.349, -1.418, 38.816]], "species": ["Te", "Te", "Te", "Te", "Te", "Te", "Te", "Ti", "Ti", "Ti", "Si", "Si", "Si", "Si", "Si", "Si", "Si", "Si", "Si", "Si", "Si", "Si", "Si", "Si", "Si", "Si", "Si", "Si", "Si", "Si", "Si", "Si", "Si", "Si", "Si", "Si", "Si", "Si", "Si", "Si", "Si", "Si", "Si", "Si", "Si", "Si", "Si", "Si", "Si", "Si", "Si", "Si", "Si", "Si", "Si", "Si", "Si", "Si", "Si", "Si", "Si", "Si", "Si", "Si", "Si", "Si", "Si", "Si", "Si", "Si", "Si", "Si", "Si", "Si", "Si", "Si", "Si", "Si", "Si", "Si", "Si", "Si", "Si", "Si", "Si", "Si", "Si", "Si", "Si", "Si", "Si", "Si", "Si", "Si", "Si", "Si", "Si", "Si", "Si", "Si", "Si", "Si", "Si", "Si", "Si", "Si", "Si", "Si", "Si", "Si", "Si", "Si", "Si", "Si", "Si", "Si", "Si", "Si", "Si", "Si", "Si", "Si", "Ti", "Te", "Te", "Te", "Te", "Te", "Te", "Te", "Ti", "Ti", "Ti", "Ti", "Ti", "Ti", "Ti", "Te", "Te", "Te", "Te", "Te", "Te", "Te", "Ti", "Ti", "Ti", "Ti", "Ti", "Ti", "Ti", "Te", "Te", "Te", "Te", "Te", "Te", "Te", "Ti", "Ti", "Ti", "Ti", "Ti", "Ti", "Ti"], "cartesian_positions_angstrom": [[-2.735, 8.538, -14.666], [-3.54, 4.552, -14.412], [-3.875, 0.842, -14.661], [-8.244, -4.23, -14.588], [-7.571, -0.415, -14.705], [-4.683, -2.857, -14.2], [-6.914, 3.439, -14.229], [-4.163, 6.806, -13.191], [-5.835, 1.159, -12.623], [-7.507, -2.238, -12.593], [-1.929, 5.62, -11.591], [-5.684, 5.542, -11.424], [-1.984, -1.187, -11.485], [-3.849, 2.264, -11.484], [-7.709, 2.207, -11.395], [-7.622, -4.433, -11.394], [-5.702, -1.107, -11.287], [-1.98, 9.956, -10.722], [-1.912, 3.398, -10.69], [-5.745, 3.337, -10.576], [-5.677, -3.37, -10.56], [-3.784, 0.047, -10.599], [-7.707, -0.018, -10.566], [-3.819, 6.653, -10.487], [-1.921, 10.0, -8.324], [-1.921, 3.334, -8.306], [-5.776, 3.319, -8.236], [-5.761, -3.319, -8.22], [-3.846, 0.013, -8.244], [-7.677, -0.014, -8.221], [-3.812, 6.649, -8.165], [-1.908, 1.117, -7.488], [-7.699, 4.439, -7.474], [-7.699, -2.232, -7.461], [-3.84, 4.414, -7.458], [-3.833, -2.211, -7.461], [-5.764, 1.106, -7.451], [-1.895, 7.794, -7.461], [-7.693, -2.221, -5.104], [-1.923, 7.773, -5.104], [-5.77, 1.11, -5.104], [-7.693, 4.442, -5.104], [-1.923, 1.11, -5.104], [-3.846, 4.442, -5.104], [-3.846, -2.221, -5.104], [-5.77, -1.11, -4.318], [-7.693, 2.221, -4.318], [-3.846, 2.221, -4.318], [-5.77, 5.552, -4.318], [-7.693, -4.442, -4.318], [-1.923, 5.552, -4.318], [-1.923, -1.11, -4.318], [-5.77, -1.11, -1.963], [-7.693, 2.221, -1.963], [-3.846, 2.221, -1.963], [-5.77, 5.552, -1.963], [-7.693, -4.442, -1.963], [-1.923, 5.552, -1.963], [-1.923, -1.11, -1.963], [-3.846, 0.0, -1.178], [-5.77, 3.331, -1.178], [-1.923, 3.331, -1.178], [-3.846, 6.662, -1.178], [-5.77, -3.331, -1.178], [-7.693, 0.0, -1.178], [-1.923, 9.993, -1.178], [-3.846, 0.0, 1.178], [-5.77, 3.331, 1.178], [-1.923, 3.331, 1.178], [-3.846, 6.662, 1.178], [-5.77, -3.331, 1.178], [-7.693, 0.0, 1.178], [-1.923, 9.993, 1.178], [-1.923, 1.11, 1.963], [-3.846, 4.442, 1.963], [-7.693, -2.221, 1.963], [-1.923, 7.773, 1.963], [-3.846, -2.221, 1.963], [-5.77, 1.11, 1.963], [-7.693, 4.442, 1.963], [-1.923, 1.11, 4.318], [-3.846, 4.442, 4.318], [-7.693, -2.221, 4.318], [-1.923, 7.773, 4.318], [-3.846, -2.221, 4.318], [-5.77, 1.11, 4.318], [-7.693, 4.442, 4.318], [-7.693, -4.442, 5.104], [-1.923, 5.552, 5.104], [-5.77, -1.11, 5.104], [-7.693, 2.221, 5.104], [-1.923, -1.11, 5.104], [-3.846, 2.221, 5.104], [-5.77, 5.552, 5.104], [-5.766, -1.121, 7.462], [-1.935, -1.108, 7.457], [-5.76, 5.552, 7.461], [-7.675, 2.214, 7.457], [-3.845, 2.216, 7.473], [-7.695, -4.435, 7.463], [-1.928, 5.552, 7.476], [-7.682, -0.011, 8.243], [-5.76, 3.34, 8.252], [-1.915, 9.984, 8.182], [-3.851, 6.676, 8.269], [-5.757, -3.342, 8.251], [-3.857, -0.008, 8.272], [-1.927, 3.33, 8.272], [-7.647, -0.011, 10.599], [-5.764, 3.351, 10.61], [-0.005, -0.023, 10.502], [-3.863, 6.648, 10.646], [-5.772, -3.341, 10.618], [-3.82, 0.009, 10.645], [-1.923, 3.296, 10.642], [-1.914, 7.741, 11.318], [-5.722, 1.138, 11.426], [-7.739, 4.438, 11.36], [-3.867, -2.216, 11.433], [-7.685, -2.262, 11.406], [-1.889, 1.07, 11.454], [-3.806, 4.459, 11.47], [-7.718, 2.208, 12.48], [-7.678, -3.544, 13.932], [-3.356, 1.649, 14.067], [-3.04, 5.344, 14.142], [-4.071, -2.212, 14.107], [-7.116, 0.176, 14.4], [-6.411, 3.95, 14.341], [-2.458, 9.392, 13.992], [-5.72, -3.996, 15.699], [-3.667, 7.637, 15.655], [-4.599, -0.005, 15.716], [-1.242, 1.417, 15.918], [-4.023, 3.527, 15.946], [-8.136, 2.376, 15.753], [-8.6, -1.834, 15.82], [-6.225, -1.856, 17.353], [-2.633, -0.448, 17.55], [-5.722, 1.879, 17.513], [-8.673, 4.301, 17.667], [-2.01, 3.311, 17.81], [-5.151, 5.845, 17.31], [-9.312, 0.476, 17.469], [-5.039, -0.347, 19.238], [-1.18, 0.995, 19.398], [-4.488, 3.859, 19.041], [-5.228, -3.703, 19.178], [-8.164, -1.312, 19.23], [-3.785, 7.496, 19.239], [-7.939, 2.018, 19.277], [-7.01, 0.184, 21.14], [-3.587, 1.674, 20.736], [-6.491, 4.012, 20.825], [-7.525, -3.607, 20.874], [-2.944, 5.347, 20.794], [-3.968, -2.183, 21.058], [-2.344, 9.07, 21.152], [-4.72, 0.218, 22.749], [-1.441, 1.441, 22.503], [-4.314, 3.754, 22.7], [-5.221, -4.11, 22.716], [-8.71, -1.805, 22.668], [-3.79, 7.039, 22.776], [-7.537, 2.418, 22.766]]}}], "notes_on_the_results": {"notes": ["the search could add or remove atoms at the chemical potentials given, as if from a reservoir, and the interface energy includes what that gained; had the two crystals been their only source, with pure elements left over, the same cells would give 0.62 J/m², or less if those elements reacted in turn"]}, "run_times": ["structure search with the learned potential PET-MAD, 2 runs (73 to 165 atoms): 509 to 1,080 s each on 16 vCPUs (AMD EPYC).", "r²SCAN relaxation in our DFT code, 2 runs (73 to 165 atoms): 53 to 329 s each on 16 vCPUs (Intel Xeon).", "r²SCAN single point in our DFT code (73 atoms): 244 s on 16 vCPUs (AMD EPYC).", "r²SCAN single point in our DFT code (165 atoms): 245 s on 16 vCPUs (AMD EPYC)."]}